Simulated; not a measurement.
{"material": "amorphous Si₁₉Sb₆Te₅₁.₈Se₂₃.₂", "family": "chalcogenide glasses", "design": {"Ge": 0, "As": 0, "Sb": 6, "Si": 19, "Ga": 0, "chalcogens": {"Te": 69, "Se": 31}}, "nominal_atomic_percent": {"Si": 19, "Sb": 6, "Te": 51.75, "Se": 23.25}, "method": "One small cell of this glass, which a learned potential quenched from the melt. r²SCAN-D3 in the DFT code relaxed the atoms without spin, in a cell whose volume the potential had set, and HSE06 was run on the result. A gap lies between a cell's highest filled and lowest empty levels at Γ. The gap without tail states leaves about four orbitals per hundred atoms out of each band. The formation energy is from the elements' crystals, with no correction. The quench is many orders of magnitude faster than any real melt's, and the glass has no hydrogen or pores, so a deposited film may be denser or lighter. This composition may crystallise or unmix when it is really melted. In tests r²SCAN-D3 lowered the potential's resting cells by 20 to 75 meV/atom, so the potential's structures are approximate. No glass with Sb and without Ge was compared with measurements. In such selenides this potential has given Sb four Se at 2.72 Å, where measured Ge–Ga–Sb–Se glasses have three at 2.58 Å, so this network may be its artefact.", "check_against_measurements": "None of these values has been checked against measurements.", "atoms_in_the_cell": {"Sb": 4, "Se": 18, "Si": 15, "Te": 41}, "shows_crystalline_order": false, "formation_energy_ev_per_atom": -0.092, "r2scan_gap_ev": 0.189, "r2scan_gap_without_tail_states_ev": 1.353, "hse06_gap_ev": 0.282, "hse06_gap_without_tail_states_ev": 1.76, "relaxation": {"converged": true, "steps": 12, "energy_change_ev": -1.615, "largest_force_left_ev_per_angstrom": 0.029}, "structure_from_the_learned_potential": {"cubic_cell_side_angstrom": 14.05, "positions_angstrom": {"Sb": [[8.414, 11.583, 6.007], [12.632, 4.48, 12.999], [1.474, 9.135, 7.189], [3.05, 7.305, 13.864]], "Se": [[10.116, 9.757, 12.885], [8.598, 4.241, 2.51], [13.2, 2.216, 10.126], [12.037, 8.879, 3.454], [1.935, 4.666, 10.575], [7.774, 0.79, 11.099], [13.705, 12.633, 10.451], [6.286, 5.5, 4.849], [8.736, 7.745, 9.952], [12.074, 3.136, 1.131], [2.37, 12.296, 1.842], [13.305, 11.178, 0.014], [7.249, 7.177, 13.173], [11.31, 0.416, 12.686], [2.361, 10.829, 12.417], [2.626, 1.008, 10.653], [1.621, 8.682, 1.524], [0.657, 0.915, 13.431]], "Si": [[3.026, 5.75, 8.868], [6.765, 3.552, 3.711], [6.206, 2.251, 10.228], [1.357, 2.639, 9.661], [6.627, 1.211, 13.051], [11.554, 8.058, 12.288], [8.246, 8.831, 11.926], [10.563, 6.576, 10.758], [1.463, 10.697, 0.466], [0.118, 10.983, 11.962], [12.634, 1.063, 0.395], [8.344, 6.006, 3.949], [6.532, 11.712, 13.578], [6.661, 8.083, 1.147], [13.336, 0.502, 11.66]], "Te": [[2.264, 5.178, 6.54], [4.822, 13.573, 13.544], [4.907, 10.405, 4.98], [8.727, 12.508, 0.481], [3.475, 8.063, 5.524], [1.107, 11.251, 3.867], [11.831, 1.71, 5.962], [1.414, 2.554, 7.136], [2.835, 8.201, 9.495], [12.077, 10.734, 5.278], [12.179, 6.25, 8.916], [1.307, 13.236, 5.81], [11.734, 13.465, 7.487], [5.504, 6.0, 9.209], [9.978, 4.419, 11.915], [6.691, 10.694, 11.259], [12.353, 13.508, 2.365], [5.501, 3.357, 12.4], [1.575, 4.758, 2.832], [13.43, 8.868, 10.76], [5.382, 10.262, 1.231], [6.191, 13.595, 4.504], [1.827, 4.741, 0.076], [10.384, 0.793, 3.788], [7.375, 1.824, 5.483], [6.231, 10.513, 7.408], [12.289, 6.925, 0.344], [8.197, 1.153, 0.985], [7.192, 3.88, 8.597], [12.176, 4.914, 4.636], [0.937, 2.124, 3.266], [2.454, 11.733, 7.806], [10.253, 9.599, 7.002], [3.583, 1.194, 3.935], [4.53, 0.843, 8.927], [4.967, 2.759, 2.129], [9.972, 5.934, 5.912], [4.834, 6.524, 1.865], [9.046, 13.428, 8.043], [13.664, 7.286, 4.573], [8.56, 8.256, 2.808]]}}, "structure_relaxed_by_dft": {"cubic_cell_side_angstrom": 14.05, "positions_angstrom": {"Sb": [[8.685, 10.909, 6.185], [12.458, 4.604, 12.885], [1.616, 9.175, 7.295], [3.121, 7.411, 13.927]], "Se": [[10.103, 9.912, 12.522], [8.359, 4.259, 2.392], [13.263, 2.158, 10.21], [12.342, 8.9, 3.504], [2.018, 4.614, 10.515], [7.645, 0.854, 10.953], [13.785, 12.603, 10.588], [6.31, 5.552, 4.926], [8.71, 7.787, 9.782], [11.927, 3.33, 1.043], [2.346, 12.23, 2.039], [13.24, 11.143, 0.148], [7.361, 7.217, 13.069], [11.315, 0.523, 12.668], [2.347, 10.859, 12.656], [2.706, 0.848, 10.001], [1.513, 8.562, 1.541], [0.618, 0.972, 13.59]], "Si": [[3.197, 5.718, 8.9], [6.702, 3.552, 3.831], [6.274, 2.57, 10.274], [1.356, 2.619, 9.542], [6.566, 1.237, 12.933], [11.478, 8.085, 12.156], [8.225, 8.883, 11.735], [10.572, 6.571, 10.555], [1.398, 10.67, 0.669], [0.097, 10.924, 12.117], [12.544, 1.243, 0.422], [8.334, 5.994, 3.89], [6.414, 11.72, 13.507], [6.752, 8.081, 1.053], [13.397, 0.472, 11.763]], "Te": [[2.574, 5.031, 6.524], [4.74, 13.576, 13.297], [5.174, 10.009, 4.963], [8.704, 12.548, 0.19], [3.391, 7.988, 5.371], [0.991, 11.324, 4.105], [11.492, 1.723, 6.229], [0.79, 2.976, 7.139], [2.976, 8.166, 9.595], [12.159, 10.693, 5.404], [12.169, 6.071, 8.786], [1.442, 13.209, 6.062], [11.473, 13.455, 7.723], [5.625, 6.252, 9.133], [9.91, 4.411, 11.694], [6.524, 10.665, 11.194], [12.362, 13.794, 2.467], [5.472, 3.452, 12.495], [2.043, 4.587, 2.96], [13.533, 8.826, 10.864], [5.362, 10.188, 1.173], [6.086, 13.692, 4.44], [1.785, 4.897, 0.202], [10.277, 0.913, 3.918], [7.314, 1.818, 5.592], [6.368, 10.044, 7.474], [11.931, 6.968, 0.284], [8.11, 1.096, 0.866], [7.449, 4.139, 8.732], [12.032, 4.935, 4.457], [0.716, 2.261, 3.216], [2.945, 11.583, 7.763], [10.751, 9.385, 7.36], [3.574, 0.905, 4.14], [4.561, 1.894, 8.561], [4.805, 2.744, 2.348], [9.867, 5.729, 5.886], [4.97, 6.456, 1.769], [8.802, 13.025, 8.047], [13.771, 7.071, 4.559], [8.6, 8.233, 2.79]]}}, "run_times": ["a learned potential's quench at 0.5 K/ps in LAMMPS, 4 melts to a run, 4 runs (400 atoms): 5,514 to 6,146 s each on 4 vCPUs (AMD EPYC).", "a learned potential's quench of 6 small cells in LAMMPS (77 atoms): 187 s on 4 vCPUs (AMD EPYC).", "r²SCAN-D3 relaxation, 6 runs (77 to 82 atoms): 105 to 981 s each on 16 vCPUs (AMD EPYC, Intel Xeon).", "r²SCAN-D3 single point, 6 runs (77 to 82 atoms): 13 to 35 s each on 16 vCPUs (AMD EPYC, Intel Xeon).", "HSE06 single point, 6 runs (77 to 82 atoms): 43 to 91 s each on 16 vCPUs (Intel Xeon)."]}